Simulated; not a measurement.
{"formula": "MgSiO3", "space_group": "R-3", "property": "point defect", "of": {"defect": "Mg vacancy"}, "method": {"name": "HSE06 supercell at one k-point, with the atoms held where r²SCAN left them after a search in PBEsol, and corrected for its size", "program": "VASP 6.6.1, with our DFT code for the band gap and the permittivities, and pydefect 0.10.1 for the correction", "known_error": "This sort of defect wasn't checked systematically, but donors' levels deeper than 0.1 eV were 0.3 eV from measured ones on average, and anion vacancies' 0.5 eV; it binds localised holes less deeply than our study in r²SCAN, by up to 2 eV in the widest gaps."}, "notes": ["Charges from +4 to −2 were calculated, in a supercell of 80 atoms whose images lie 9.5 Å apart. There, at one mean-value k-point, away from Γ, VASP relaxed 53 defect structures with PBEsol, and then, with r²SCAN, the best at each charge that the defect held. A relaxation stops, often at its first step in the second functional, once it is predicted to gain under 4 meV more in the first or 8 meV in the second, and that gain is counted. One that runs out of steps may have up to 50 meV left. The size correction (after Kumagai and Oba) uses a static permittivity of 9.2 to 9.3 by axis.", "At a charge of 0 or above, the vacancy's holes can bond the anions around it in many ways. So further starting structures brought those anions together, or moved one towards the empty site. The most promising new structures, if any, were also relaxed in r²SCAN, and count where it finds them clearly lower. A still lower one isn't ruled out.", "Only the nearest neighbours are listed, so longer bonds may be left out.", "The remaining notes are on the crystal's structure and ground state.", "The gap in r²SCAN is typically 20 to 30% too narrow, by our tests."], "caution": "Some of these results are doubtful; see the notes after them.", "values": {"host_band_gap_eV": 8.13, "stable_charges": null, "transition_levels": [{"charges": "+2/-1", "above_valence_band_eV": null, "below_conduction_band_eV": null}, {"charges": "-1/-2", "above_valence_band_eV": 1.65, "below_conduction_band_eV": 6.49}]}, "structure": {"cell": {"a": 4.731, "c": 13.562}, "sites": [["Mg", "6c", 0, 0, 0.1404], ["Si", "6c", 0, 0, 0.3422], ["O", "18f", 0.0113, 0.3807, 0.9264]], "relaxed_in": "r²SCAN", "starting_structure": "a calculated one from the Materials Project"}, "ground_state": {"method": "r²SCAN", "program": "our DFT code", "energy_above_hull_meV_per_atom": 109, "magnetic_order": "none"}, "notes_on_the_results": {"notes": ["VASP then ran HSE06 on three of the defect's structures and on the perfect cell, with the atoms held. Those are the states that were stable in r²SCAN or might become so, and the hybrid hasn't tested any other charge. The valence-band top is the perfect cell's highest level, moved by r²SCAN's step from its k-point to the true top, and the gap of 8.1 eV is HSE06's by our DFT code.", "As the Fermi level rises through the gap, the defect's charge seems to go from +2 to −1, then −2. (+2/−1) isn't settled: at a charge of +1, no state was found that holds its electron, but with a calculated band mass of 0.41 free-electron masses that would be bound too tightly for a hydrogen-like model. The charge of +2 may not be stable at all, since the state at a charge of 0 may lie lower. The charge of −1 may not be stable at all, since the state at a charge of +1 may lie lower. (−1/−2) lies 1.65 eV above the valence-band top and 6.49 eV below the conduction-band bottom.", "Counting from the valence-band top, the study from r²SCAN's energies, in the same gap, has (+2/−1) unsettled at 1.01 eV; (−1/−2) at 2.56 eV. That study's energy at a charge of −1 isn't plain r²SCAN's, whose self-interaction tends to spread a carrier. The trapped hole's energy is taken from its orbital, as calculated in the same structure without that carrier. Not all of that study's levels are settled.", "At a charge of −2, its 6 nearest O (at first 1.99 to 2.17 Å away) move about 0.05 Å outwards. At a charge of −1, with one unpaired electron and 76% of the atoms' spin on one O, its 6 nearest O (at first 1.99 to 2.17 Å away) move about 0.05 Å outwards. At a charge of +2, one O atom nearby moves 1.9 Å, into the empty site, and then has 2 O at 1.48 to 1.51 Å.", "At a charge of +2, HSE06 leaves a force of 1.3 eV/Å, net of any in the perfect cell, on an atom, so that state might gain up to some tenths of an eV by relaxing. With self-interaction taken out, the study in r²SCAN traps a hole 2.56 eV from the valence-band top, at a charge of −1. Methods can differ by half an eV or more on such a carrier, even on one structure.", "These further numbers aren't settled. By HSE06's own states, at +2, −1 and −2, (+2/−1) lies 1.32 eV above the valence-band top.", "HSE06 often makes so wide a gap too narrow, by a few tenths of an eV or, in the widest, by over 2 eV, so levels may lie further from one edge or both than is given, and one just inside the true gap may be missed.", "The remaining notes are on the crystal's structure and ground state.", "The crystal lies 109 meV per atom above another structure of this formula, a measured one (COD 1548551) in space group P2_1/c."]}, "run_times": {"this_property": ["Our DFT code, r²SCAN single point (10 atoms, 100 k-points): 5 s on 4 vCPUs (AMD EPYC).", "Our DFT code, HSE06 single point with band energies (10 atoms, 4×4×4 k-mesh, bands at 1 k-point): 11 s on 16 vCPUs (AMD EPYC).", "Our DFT code, r²SCAN single point with band energies (10 atoms, 6×6×6 k-mesh, bands at 4 k-points): 7 s on 4 vCPUs (AMD EPYC).", "Our DFT code, r²SCAN DFPT Γ-point phonons, permittivity and Born charges with their ground state (10 atoms, 100 k-points, further k-points of its own for the field's response): 11 s on 16 vCPUs (AMD EPYC).", "pydefect, finite-size charge corrections, 63 runs: 2 to 3 s each on 4 vCPUs, summing to 2.2 min.", "Its runs, timed or not, include those on the perfect crystal, and the semilocal search for the defect's structures."]}}